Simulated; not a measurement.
{"formula": "K2SnBr6", "space_group": "Fm-3m", "property": "effective masses", "method": {"name": "r²SCAN+rVV10 without spin–orbit coupling or phonons, as the bare bands' conductivity masses, averaged over each edge's carriers at 300 K", "program": "The DFT code and BoltzTraP2 26.3.1", "known_error": "In our tests against HSE06 with spin–orbit coupling, r²SCAN's mean masses were 8% off for the electrons of 12 semiconductors and 13% off for the holes of nine, which were mostly too light."}, "notes": ["The distance to the next band is the least at one k-point, among the states within 0.1 eV of the edge.", "Spin–orbit coupling on its heavy atoms can change the masses markedly.", "Spin–orbit coupling splits a degenerate valence top, and in our tests on nine cubic crystals made the holes' density-of-states mass 1.8 times lighter.", "The remaining notes are on the crystal's structure and ground state.", "A real form can lie above another if it is made at high pressure or temperature. DFT can also misrank two forms, as r²SCAN puts rutile above anatase, and hcp Co above bcc.", "The gap of a halide in r²SCAN+rVV10 is typically 25 to 35% too narrow, by our tests."], "caution": "The crystal's structure or ground state is in some doubt; see the notes after the results.", "values": {"electron_mass_mₑ": 0.33, "electron_density_of_states_mass_mₑ": 0.32, "effective_density_of_conduction_states_at_300_K_per_cm3": 4.5e+18, "conduction_bottom_at": "Γ", "distance_to_the_next_conduction_band_eV": 3.45, "hole_mass_mₑ": 1.4, "hole_density_of_states_mass_mₑ": 5.9, "effective_density_of_valence_states_at_300_K_per_cm3": 3.6e+20, "valence_top_at": "Γ", "distance_to_the_next_valence_band_eV": 0.0}, "structure": {"cell": {"a": 10.495}, "sites": [["K", "8c", 0.25, 0.25, 0.25], ["Sn", "4a", 0, 0, 0], ["Br", "24e", 0.2484, 0, 0]], "relaxed_in": "r²SCAN+rVV10", "starting_structure": "a calculated one from the Materials Project"}, "ground_state": {"method": "r²SCAN+rVV10", "program": "dft", "energy_above_hull_meV_per_atom": 16, "magnetic_order": "none"}, "notes_on_the_results": {"notes": ["Three bands meet at the valence top, to within 5 meV.", "The remaining notes are on the crystal's structure and ground state.", "The crystal lies 16 meV per atom above another structure of this formula, one from the Materials Project in space group P2_1/c."]}, "run_times": {"this_property": ["r²SCAN+rVV10 single point with band energies, 3 runs (9 atoms, 3×3×3 k-mesh): from 4 s (bands at 1 k-point) to 7 s (bands at 14 k-points) on 4 vCPUs (AMD EPYC), summing to 18 s.", "r²SCAN+rVV10 single point with band energies, 4 runs (9 atoms, 3×3×3 k-mesh): from 6 s (bands at 84 k-points) to 13 s (bands at 320 k-points) on 16 vCPUs (AMD EPYC), summing to 37 s.", "BoltzTraP2, band interpolation and Boltzmann transport (9 atoms, 4 bands, 255 irreducible k-points): 7 s on 4 vCPUs (AMD EPYC).", "Together these used 12 vCPU-minutes."]}}